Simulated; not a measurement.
{"formula": "YAg3S3", "space_group": "R-3", "property": "band gap under pressure", "method": {"name": "r²SCAN, from cells of slightly less and more volume with the shape and atoms relaxed, at 0 K", "program": "dft", "known_error": "In our tests of r²SCAN on nine mostly stiff crystals without moments, the gap's dE/d ln V was on average 1.0 eV from the measured one and its dE/dP 7 meV per GPa, though a soft crystal's error per GPa can be many times that."}, "notes": ["The remaining notes are on the crystal's structure and ground state.", "r²SCAN puts Cu's and Ag's filled d levels too high, so such a compound's gap is typically 0.6 to 1.1 eV too narrow, and can close."], "caution": "The crystal's structure or ground state is in some doubt; see the notes after the results.", "values": {"gap_slope_with_pressure_meV_per_GPa": 56.0, "gap_slope_with_log_volume_eV": -3.92, "least_direct_gap_slope_with_log_volume_eV": -3.92, "hydrostatic_bulk_modulus_GPa": 70.1}, "structure": {"cell": {"a": 7.231, "c": 19.926}, "sites": [["Ag", "18f", 0.0065, 0.2448, 0.1162], ["Y", "6c", 0, 0, 0.3368], ["S", "18f", 0.0065, 0.388, 0.9207]], "relaxed_in": "r²SCAN", "starting_structure": "a calculated one from the Alexandria database"}, "ground_state": {"method": "r²SCAN", "program": "dft", "energy_above_hull_meV_per_atom": 31, "band_gap_eV": 1.71, "magnetic_order": "none"}, "notes_on_the_results": {"notes": ["With 2% less and more volume (steps of 0.02 in ln V), and the shape and atoms relaxed, the pressure changes by +1.45 and −1.35 GPa, which is a bulk modulus of 70.1 GPa. Each 1% of volume changes a by 0.21% and c by 0.59%.", "The r²SCAN gap changes by +82 meV when squeezed and by −75 meV when stretched, so dE/d ln V is −3.92 eV and dE/dP is 56.0 meV per GPa.", "The gap stays direct, so the least direct gap has nearly the same slope.", "The remaining notes are on the crystal's structure and ground state.", "The crystal's relaxation moved far from the starting structure."]}, "run_times": {"this_property": ["r²SCAN relaxation in a fixed cell, 7 runs (14 atoms, 5×5×5 k-mesh): from 6 s (1 step) to 14 s (3 steps) on 16 vCPUs (AMD EPYC), summing to 70 s.", "r²SCAN single point with band energies, 3 runs (14 atoms, 50 k-points, bands at 14 k-points): 10 to 11 s each on 4 vCPUs (AMD EPYC), summing to 32 s.", "Together these used 21 vCPU-minutes."]}}